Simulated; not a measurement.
{"formula": "RbTmS2", "space_group": "R-3m", "property": "Seebeck coefficient against doping and temperature", "of": {"carriers": "electrons"}, "method": {"name": "Boltzmann equation at a constant relaxation time, on r²SCAN's bands with spin–orbit coupling and without rVV10", "program": "VASP 6.6.1 and BoltzTraP2 26.3.1", "known_error": "In our only tests with gaps over 1 eV in r²SCAN, on three oxides and TiCoSb, whose gaps reach 2.2 eV, it fell short of all 14 measured coefficients, typically by a third."}, "notes": ["The bands are VASP's, with its own PAW files, since our DFT code can't give spin–orbit coupling with the PAW files that we made to hold 4f in the core. So their gap without the coupling can differ from the ground state's.", "BoltzTraP2 interpolated the bands from 245 k-points that symmetry leaves distinct, and misses further points near the edges by about 1 meV.", "Each mass is that of one parabolic band with as many electrons and the same conductivity or Seebeck coefficient.", "The values without an axis are for grains of all orientations side by side.", "While one sign of carrier conducts, the coefficient depends on how the relaxation time changes with energy, and not on its length. The second set of values has scattering in proportion to the density of states, which in doped crystals missed measurements by more, nearly always falling short, and sometimes had the wrong sign.", "The highest power factor is sought among the dopings of 10¹⁷ to 10²¹ per cm³ that give the coefficient the carriers' own sign, and leave the Fermi level within 0.5 eV of the gap.", "Doping only moves the Fermi level in the static crystal's bands, which is crude at 10²¹ per cm³. Phonon drag and polarons are left out, and whether the crystal can be so doped or so heated isn't calculated.", "The remaining notes are on the crystal's structure and ground state.", "Tm is calculated as trivalent, with its 4f electrons held in the core, so their moment and levels are left out. Its PAW file is pslibrary's, regenerated with an added f projector that was set by agreement with VASP.", "Tm's empty 4f level may really lie below the conduction band, and narrow the gap.", "The gap in r²SCAN+rVV10 is usually too narrow, unless a real 4f level lies inside it."], "structure": {"cell": {"a": 3.978, "c": 22.794}, "sites": [["Rb", "3a", 0, 0, 0], ["Tm", "3b", 0, 0, 0.5], ["S", "6c", 0, 0, 0.2304]], "relaxed_in": "r²SCAN+rVV10", "starting_structure": "a measured one from the Crystallography Open Database"}, "values": {"net_doping_per_cm3": [1e+18, 1e+19, 1e+20, 1e+21], "seebeck_coefficient_microvolt_per_K": {"300 K": [-528, -331, -150, -41], "600 K": [-619, -421, -229, -79], "900 K": [-673, -475, -280, -113]}, "seebeck_coefficient_with_scattering_by_density_of_states_microvolt_per_K": {"300 K": [-477, -283, -112, -22], "600 K": [-568, -371, -183, -45], "900 K": [-620, -423, -230, -70]}, "seebeck_coefficient_by_axis_microvolt_per_K": {"a": {"300 K": [-528, -332, -151, -42], "600 K": [-620, -423, -231, -82], "900 K": [-676, -478, -284, -118]}, "c": {"300 K": [-526, -330, -148, -37], "600 K": [-615, -417, -225, -70], "900 K": [-663, -465, -270, -94]}}, "conductivity_over_relaxation_time_1e18_per_ohm_m_s": {"300 K": [0.054, 0.54, 5.3, 48], "600 K": [0.052, 0.52, 5.2, 47], "900 K": [0.05, 0.5, 5.0, 46]}, "conductivity_over_relaxation_time_by_axis_1e18_per_ohm_m_s": {"a": {"300 K": [0.06, 0.6, 5.9, 55], "600 K": [0.058, 0.58, 5.8, 54], "900 K": [0.057, 0.56, 5.6, 54]}, "c": {"300 K": [0.043, 0.42, 4.2, 35], "600 K": [0.04, 0.4, 3.9, 34], "900 K": [0.038, 0.38, 3.7, 32]}}, "fermi_level_above_the_conduction_band_bottom_eV": {"300 K": [-0.09, -0.03, 0.05, 0.26], "600 K": [-0.24, -0.12, 0.01, 0.25], "900 K": [-0.41, -0.23, -0.04, 0.23]}, "conductivity_mass_in_electron_masses": {"300 K": [0.52, 0.52, 0.53, 0.59], "600 K": [0.54, 0.54, 0.55, 0.59], "900 K": [0.56, 0.56, 0.57, 0.61]}, "seebeck_mass_in_electron_masses": {"300 K": [1.3, 1.3, 1.3, 1.4], "600 K": [1.3, 1.3, 1.3, 1.4], "900 K": [1.3, 1.3, 1.3, 1.4]}, "highest_power_factor_over_relaxation_time_1e10_W_per_m_K2_s": {"300 K": 12, "600 K": 33, "900 K": 60}, "doping_at_that_power_factor_per_cm3": {"300 K": 1e+20, "600 K": 4e+20, "900 K": 7e+20}, "seebeck_coefficient_at_that_power_factor_microvolt_per_K": {"300 K": -134, "600 K": -134, "900 K": -134}, "gap_of_these_bands_eV": 2.64}, "ground_state": {"method": "r²SCAN+rVV10", "program": "our DFT code", "energy_above_hull_meV_per_atom": 0, "magnetic_order_without_4f_moments": "none"}, "notes_on_the_results": {"notes": ["The bands have a gap of 2.64 eV, against a gap of 2.70 eV without spin–orbit coupling. The 4f electrons of Tm are held in the core. That leaves out their moments, which would scatter the carriers, and their levels, which may lie in the gap and trap them.", "Within 0.3 eV of their bottom, the conduction bands have minima at the zone-boundary point k = (0, 0.5, 1) (3 valleys). Here k is in the reciprocal axes of the conventional cell. Valleys with a barrier of under 15 meV between them count as one."]}, "run_times": {"this_property": ["VASP, r²SCAN single point, 2 runs (4 atoms): 23 s (49 k-points, light settings) and 48 s (242 k-points) on 4 vCPUs (AMD EPYC).", "VASP, r²SCAN single point with band energies (4 atoms, 100 k-points, bands at 117 k-points): 1.9 min on 4 vCPUs (AMD EPYC).", "VASP, r²SCAN+SOC single point with band energies, 3 runs (4 atoms, 100 k-points): from 9.2 min (bands at 50 k-points) to 21 min (bands at 133 k-points) on 4 vCPUs (AMD EPYC), summing to 42 min.", "BoltzTraP2, band interpolation and Boltzmann transport (4 atoms, 4 bands, 245 irreducible k-points): 5 s on 4 vCPUs (AMD EPYC).", "BoltzTraP2, band interpolation and search for valleys (4 atoms, 4 bands, 245 irreducible k-points): 3 s on 4 vCPUs (AMD EPYC).", "Together these used 3.0 vCPU-hours."]}}